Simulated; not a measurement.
{"material": "ZrO2 with La on 12.5% of the cation sites, Ti on 6.25% of the cation sites and compensating vacancies on 3.12% of the O sites, stress-free", "series": ["Fluorite oxides with 4 La on cation sites, 2 Ti on cation sites and 2 anion vacancies, in a cell of 32 formula units, stress-free: the host changes", "ZrO2 with 4 X on cation sites, 2 Ti on cation sites and 2 anion vacancies, in a cell of 32 formula units, stress-free: the element X changes", "ZrO2 with 4 La on cation sites, 2 X on cation sites and 2 anion vacancies, in a cell of 32 formula units, stress-free: the element X changes", "ZrO2 with 2n La on cation sites, n Ti on cation sites and n anion vacancies, in a cell of 32 formula units, stress-free: the number n changes"], "method": "Plane-wave PAW DFT in our DFT code, with static nuclei, in a neutral periodic cell of 32 formula units, Zr26La4Ti2O62. Structures were searched with the learned potential PET-MAD, which also proposed the steps, and relaxed on r²SCAN+rVV10's forces at the k-point (¼, ¼, ¼). Values in r²SCAN, PBEsol and LDA are each relaxed again in that functional, on its own lattice, and HSE06's are single points on the r²SCAN+rVV10 structures. Energies, gaps and charges are taken on four k-points that include Γ, after a search for lower electronic states, which also tries spin in the main method, and in the others if the gap is narrow. A gap is between the last filled and the first empty level there, a defect's included. The smooth cutoff is centred at 570 eV, or 510 eV in HSE06. The cell's edges are free and its angles held, but for the monoclinic phase's own. The polar phase's long axis is a, its polar and spacer layers alternate along b, and its polar axis is c. Space groups are those of the pure oxides. Each phase was tested for a plateau by relaxing its atoms further, towards 0.001 eV/Å, and then its cell if they moved, and any fall of over 0.5 meV per formula unit was kept. The cations are in one fixed quasi-random arrangement. Coordinations are Hoppe's effective ones, with their weighted bond lengths. PET-MAD tried each compensating vacancy or guest anion on each site in turn, separately in each stress-free phase. With several such vacancies that reaches only a few of their arrangements, so a phase's lowest one may lie several to tens of meV per formula unit under the one that is given. The search for the tetragonal phase leans against forms in which Hf and Zr lose their eighth bond, and of two searches for a sevenfold phase, one that keeps it whole is preferred to one that half collapses. Two cells' levels are lined up by the mean electrostatic potential at their O atoms. There is no vibrational, surface or interface energy.", "known_errors": ["The checks against measurements give mean differences, for r²SCAN+rVV10 unless another method is named. Our marks were set beforehand. A value's is in brackets, and changes between compositions or stresses have to be within 50% of their size, with 80% going the right way.", "The polar phase's lattice constants, against measured ones of HfO2 with Ce, Y or Zr and of ZrO2: 0.6% off on 16 values (mark 1%). This met our marks.", "The HSE06 gap, against a film of Hf0.5Zr0.5O2: 6% too high on 1 value (mark 10%). This met our marks.", "The tetragonal phase's energy over the monoclinic's at 0 K, against the heats of that change in hot HfO2 and ZrO2: 28% too high on 2 values (mark 30%); the change is 98% off. This missed our marks.", "Whether the dopants with which one lab found a high remanent polarisation (Y, La, Sr, Ba, Nd, Sm and Er) favour polar over monoclinic HfO2, at 6.25%, more than those with a low one (Al, Ga, In, Mg, Co and Ni): 42 of 42 pairs go the right way. This met our marks. The order within either group wasn't tested.", "Which way HfO2's phases move with more Y, Sr, Ba, Mg or Ce, against experiment: 5 of 6 go the right way. This met our marks. The wrong one is Mg's.", "Other dopants weren't checked, nor the effects of vacancies or strain.", "VASP's r²SCAN+rVV10 differs by 6% on 23 energies (of 36 meV per formula unit on average).", "In undoped crystals, on 33 energies (of 47 meV per formula unit on average), the differences from the RPA are 6% for r²SCAN+rVV10, 33% for r²SCAN, 13% for PBEsol, 35% for LDA and 50% for HSE06.", "A doped cell's stress-free phases are searched twice, the second time harder. So a lower form may remain.", "Another quasi-random arrangement of the dopants changed 84 energies between phases by 24% on average, and 28 meV per formula unit at most."], "doubts": ["Some of these results are doubtful; see the notes after them."], "energy_over_the_polar_phase_meV_per_formula_unit": {"monoclinic (P2₁/c)": {"r²SCAN+rVV10": 1.8, "r²SCAN": -11.6, "HSE06": -21.8, "methods_agree_on_the_sign": "too close to tell among these, but the polar phase isn't kept in PBEsol and LDA"}, "antipolar orthorhombic (Pbca)": {"r²SCAN+rVV10": -16.3, "r²SCAN": -15.3, "HSE06": -14.2, "methods_agree_on_the_sign": "yes among these, but the polar phase isn't kept in PBEsol and LDA"}, "tetragonal (P4₂/nmc)": {"r²SCAN+rVV10": -32.7, "r²SCAN": -29.6, "HSE06": -30.6, "methods_agree_on_the_sign": "yes among these, but the polar phase isn't kept in PBEsol and LDA"}}, "lowest_of_these": {"r²SCAN+rVV10": "tetragonal", "r²SCAN": "tetragonal", "HSE06": "tetragonal"}, "r²SCAN+rVV10_over_the_polar_phase_in_two_other_quasi_random_arrangements_searched_once_meV_per_formula_unit": [{"monoclinic": -14.4, "antipolar": 18.4, "tetragonal": -51.9}, {"monoclinic": -0.2, "antipolar": -34.4, "tetragonal": -66.7}], "changes": {"from": "ZrO2, stress-free", "the monoclinic (P2₁/c) phase's energy over the polar phase's, in meV per formula unit": {"r²SCAN+rVV10": 36.0, "r²SCAN": 38.8, "HSE06": 40.9, "methods_agree_on_the_sign": "yes among these, but the polar phase isn't kept in PBEsol and LDA"}, "the antipolar orthorhombic (Pbca) phase's energy over the polar phase's, in meV per formula unit": {"r²SCAN+rVV10": -2.5, "r²SCAN": -5.3, "HSE06": -6.8, "methods_agree_on_the_sign": "yes among these, but the polar phase isn't kept in PBEsol and LDA"}, "the tetragonal (P4₂/nmc) phase's energy over the polar phase's, in meV per formula unit": {"r²SCAN+rVV10": -59.5, "r²SCAN": -60.0, "HSE06": -62.3, "methods_agree_on_the_sign": "yes among these, but the polar phase isn't kept in PBEsol and LDA"}, "the polar phase's gap, in eV": {"r²SCAN+rVV10": -1.12, "r²SCAN": -1.12, "HSE06": -1.02, "methods_agree_on_the_sign": "yes among these, but the polar phase isn't kept in PBEsol and LDA"}, "the polar phase's last filled and first empty levels, in eV": {"HSE06": [0.07, -0.95]}}, "phases": {"polar orthorhombic (Pca2₁)": {"search": "PET-MAD relaxed 283 starts, of which 180 kept this phase, and r²SCAN+rVV10 refined 17.", "r²SCAN+rVV10": {"a_b_c_A": [5.255, 5.154, 5.156], "volume_per_cation_site_A3": 34.91, "by_element": {"La": {"coordination": 7.3, "bond_A": 2.429, "bader_charge_e": 2.15}, "Zr": {"coordination": 6.5, "bond_A": 2.143, "bader_charge_e": 2.68}, "Ti": {"coordination": 5.1, "bond_A": 1.95, "bader_charge_e": 2.32}, "O": {"coordination": 3.2, "bond_A": 2.141, "bader_charge_e": -1.34}}, "mean_anion_shifts_from_fluorite_A": {"tetragonal_along_a": 0.268, "polar_along_c": 0.172, "antipolar_along_c": 0.163}, "rms_shift_from_the_pure_phase_A": 0.33}, "r²SCAN": {"a_b_c_A": [5.275, 5.163, 5.172]}, "gap_eV": {"r²SCAN+rVV10": 3.28, "r²SCAN": 3.28, "HSE06": 4.5}, "lowest_sites_found": [{"what": "anion vacancy", "bonded_sites": ["Ti", "Ti", "Zr"], "nearest_dopant_A": 2.1, "nearest_vacancy_A": 6.3}, {"what": "anion vacancy", "bonded_sites": ["Zr", "Zr", "Zr", "Zr"], "nearest_dopant_A": 4.2, "nearest_vacancy_A": 6.3}]}, "monoclinic (P2₁/c)": {"search": "PET-MAD relaxed 235 starts, of which 180 kept this phase, and r²SCAN+rVV10 refined 18.", "r²SCAN+rVV10": {"a_b_c_A": [5.359, 5.181, 5.231], "angles_deg": [90.0, 90.0, 98.2], "volume_per_cation_site_A3": 35.94, "by_element": {"La": {"coordination": 6.4, "bond_A": 2.394, "bader_charge_e": 2.15}, "Zr": {"coordination": 6.5, "bond_A": 2.138, "bader_charge_e": 2.67}, "Ti": {"coordination": 5.3, "bond_A": 1.968, "bader_charge_e": 2.33}, "O": {"coordination": 3.2, "bond_A": 2.135, "bader_charge_e": -1.33}}}, "r²SCAN": {"a_b_c_A": [5.382, 5.199, 5.237], "angles_deg": [90.0, 90.0, 98.3]}, "PBEsol": {"a_b_c_A": [5.346, 5.174, 5.221], "angles_deg": [90.0, 90.0, 98.5]}, "LDA": {"a_b_c_A": [5.294, 5.133, 5.186], "angles_deg": [90.0, 90.0, 98.5]}, "gap_eV": {"r²SCAN+rVV10": 3.38, "r²SCAN": 3.38, "PBEsol": 2.99, "LDA": 2.98, "HSE06": 4.6}, "last_filled_and_first_empty_levels'_shifts_from_the_polar_phase_eV": {"HSE06": [0.08, 0.18]}, "lowest_sites_found": [{"what": "anion vacancy", "bonded_sites": ["La", "Ti", "Zr"], "nearest_dopant_A": 2.0, "nearest_vacancy_A": 8.7}, {"what": "anion vacancy", "bonded_sites": ["La", "Zr", "Zr"], "nearest_dopant_A": 2.1, "nearest_vacancy_A": 8.7}]}, "antipolar orthorhombic (Pbca)": {"search": "PET-MAD relaxed 203 starts, of which 192 kept this phase, and r²SCAN+rVV10 refined 10.", "r²SCAN+rVV10": {"a_b_c_A": [5.296, 5.094, 5.17], "volume_per_cation_site_A3": 34.86, "by_element": {"La": {"coordination": 7.2, "bond_A": 2.439, "bader_charge_e": 2.15}, "Zr": {"coordination": 6.5, "bond_A": 2.141, "bader_charge_e": 2.68}, "Ti": {"coordination": 4.8, "bond_A": 1.939, "bader_charge_e": 2.31}, "O": {"coordination": 3.2, "bond_A": 2.135, "bader_charge_e": -1.34}}}, "r²SCAN": {"a_b_c_A": [5.307, 5.108, 5.183]}, "PBEsol": {"a_b_c_A": [5.276, 5.087, 5.155]}, "gap_eV": {"r²SCAN+rVV10": 3.57, "r²SCAN": 3.57, "PBEsol": 3.2, "HSE06": 4.82}, "last_filled_and_first_empty_levels'_shifts_from_the_polar_phase_eV": {"HSE06": [-0.05, 0.27]}, "lowest_sites_found": [{"what": "anion vacancy", "bonded_sites": ["La", "Zr", "Zr"], "nearest_dopant_A": 2.0, "nearest_vacancy_A": 5.4}, {"what": "anion vacancy", "bonded_sites": ["La", "Zr", "Zr"], "nearest_dopant_A": 2.0, "nearest_vacancy_A": 5.4}]}, "tetragonal (P4₂/nmc)": {"search": "PET-MAD relaxed 235 starts, of which 193 kept this phase, and r²SCAN+rVV10 refined 18.", "r²SCAN+rVV10": {"a_b_c_A": [5.187, 5.193, 5.147], "volume_per_cation_site_A3": 34.66, "by_element": {"La": {"coordination": 7.7, "bond_A": 2.441, "bader_charge_e": 2.15}, "Zr": {"coordination": 6.7, "bond_A": 2.154, "bader_charge_e": 2.69}, "Ti": {"coordination": 4.2, "bond_A": 1.879, "bader_charge_e": 2.31}, "O": {"coordination": 3.2, "bond_A": 2.148, "bader_charge_e": -1.34}}, "rms_shift_from_the_pure_phase_A": 0.32, "share_of_Hf_and_Zr_with_eight_bonds_of_those_that_vacancies_allow": 0.46}, "r²SCAN": {"a_b_c_A": [5.202, 5.205, 5.16]}, "PBEsol": {"a_b_c_A": [5.168, 5.177, 5.133]}, "LDA": {"a_b_c_A": [5.123, 5.135, 5.092]}, "gap_eV": {"r²SCAN+rVV10": 3.7, "r²SCAN": 3.71, "PBEsol": 3.28, "LDA": 3.26, "HSE06": 4.96}, "last_filled_and_first_empty_levels'_shifts_from_the_polar_phase_eV": {"HSE06": [-0.02, 0.44]}, "lowest_sites_found": [{"what": "anion vacancy", "bonded_sites": ["Zr", "Zr", "Zr", "Zr"], "nearest_dopant_A": 4.2, "nearest_vacancy_A": 6.6}, {"what": "anion vacancy", "bonded_sites": ["Zr", "Zr", "Zr", "Zr"], "nearest_dopant_A": 4.4, "nearest_vacancy_A": 6.6}]}, "non-polar orthorhombic (Pbcn)": {"search": "PET-MAD relaxed 387 starts, of which 0 kept this phase, and r²SCAN+rVV10 refined 2.", "not_found": "In r²SCAN+rVV10 it relaxed to a structure nearer to the tetragonal phase. It ended 0.30 Å rms from the pure tetragonal phase, with 4 atoms over 0.7 Å from its sites, and 15% of the way to the polar phase. That end lies at -8.6 meV per formula unit from the polar phase."}}, "r²SCAN+rVV10_structure_of_the_polar_phase": {"cell_A": [[10.51, 0.0, 0.0], [0.0, 10.308, 0.0], [0.0, 0.0, 10.311]], "fractional_positions": {"La": "0.9949 0.9859 0.9964; 0.5035 0.4947 0.5046; 0.5044 0.7512 0.7553; 0.7486 0.4921 0.2455", "Zr": "0.0127 0.0128 0.4969; 0.0003 0.2414 0.2388; 0.9957 0.2656 0.7484; 0.0275 0.4914 0.0132; 0.0083 0.5092 0.4999; 0.9860 0.7421 0.2491; 0.9975 0.7528 0.7460; 0.2397 0.0019 0.2525; 0.2342 0.0129 0.7393; 0.2480 0.2328 0.9876; 0.2632 0.2451 0.4891; 0.2352 0.5162 0.7411; 0.2639 0.7369 0.0017; 0.2652 0.7513 0.5003; 0.5128 0.0109 0.0026; 0.5092 0.0072 0.4959; 0.4826 0.2436 0.7523; 0.5113 0.4968 0.9992; 0.4846 0.7310 0.2479; 0.7378 0.0066 0.2557; 0.7375 0.0239 0.7384; 0.7526 0.2376 0.0064; 0.7731 0.2432 0.4956; 0.7486 0.4979 0.7571; 0.7367 0.7604 0.0209; 0.7645 0.7472 0.5026", "Ti": "0.2288 0.5273 0.2660; 0.4914 0.2302 0.2537", "O": "0.1407 0.1291 0.1232; 0.1177 0.1468 0.3720; 0.1403 0.1488 0.6182; 0.1137 0.1407 0.8658; 0.1448 0.3829 0.1499; 0.1739 0.4151 0.4078; 0.0915 0.4035 0.6470; 0.1579 0.3806 0.8920; 0.1361 0.6315 0.1338; 0.1152 0.6414 0.3719; 0.1327 0.6492 0.6205; 0.1101 0.6261 0.8752; 0.0865 0.8896 0.1794; 0.1783 0.9126 0.4238; 0.0685 0.9163 0.6678; 0.1756 0.8764 0.8952; 0.3887 0.1335 0.1305; 0.3629 0.1019 0.3790; 0.3872 0.1235 0.6222; 0.3591 0.0985 0.8776; 0.3963 0.3405 0.3538; 0.3398 0.3620 0.6449; 0.4100 0.3404 0.9228; 0.3750 0.5789 0.1379; 0.3512 0.6198 0.3697; 0.3665 0.6209 0.6304; 0.3635 0.5991 0.8870; 0.3262 0.8427 0.1743; 0.4337 0.8449 0.4170; 0.3248 0.8698 0.6508; 0.4274 0.8423 0.9504; 0.6385 0.1244 0.1225; 0.6047 0.1342 0.3628; 0.6414 0.1620 0.6198; 0.6062 0.1457 0.8760; 0.5582 0.3645 0.1547; 0.6648 0.3736 0.4124; 0.5874 0.4015 0.7072; 0.6797 0.4028 0.9399; 0.6133 0.6328 0.1199; 0.6204 0.6576 0.3718; 0.6571 0.6312 0.6236; 0.6548 0.6327 0.8830; 0.5899 0.8857 0.1586; 0.6824 0.9137 0.4256; 0.5774 0.9369 0.6665; 0.6779 0.9168 0.9130; 0.8755 0.1213 0.1383; 0.8706 0.1134 0.3766; 0.8943 0.1213 0.6290; 0.8559 0.1477 0.8699; 0.8941 0.3590 0.1063; 0.9254 0.3634 0.3781; 0.8466 0.3677 0.6281; 0.9150 0.4238 0.8583; 0.8907 0.6227 0.1076; 0.8720 0.6194 0.3888; 0.8955 0.6168 0.6475; 0.8366 0.8604 0.1651; 0.9307 0.8534 0.4156; 0.8242 0.8624 0.6647; 0.9005 0.7902 0.9090"}}, "notes_on_the_results": {"doubts": ["The cell that is listed as the polar phase is strongly distorted, and lies 42% of the way to the tetragonal phase. The other energies count from it.", "In PBEsol, the polar phase distorted past our own limits for counting it as that phase, or changed its variant. It ended 0.35 Å rms from the pure polar phase, with 5 atoms over 0.7 Å from its sites, and 48% of the way to the tetragonal phase.", "In LDA, the polar phase relaxed to a structure nearer to the tetragonal phase. It ended 0.39 Å rms from the pure tetragonal phase, with 5 atoms over 0.7 Å from its sites, and 20% of the way to the polar phase.", "In LDA, the antipolar phase distorted past our own limits for counting it as that phase. It ended 0.36 Å rms from the pure antipolar phase, with 7 atoms over 0.7 Å from its sites, and 23% of the way to another variant of it.", "The cell that is listed as tetragonal is so only on average. It has distorted with the cell's own period, and only 46% of the Hf and Zr that could have eight bonds keep them. An undistorted tetragonal phase would lie higher."]}, "run_times": ["one phase's search with PET-MAD, and its r²SCAN+rVV10 relaxations in our DFT code, 20 runs (94 atoms): 502 to 7,836 s each on 8 vCPUs (AMD EPYC, AMD EPYC 9755, Intel Xeon).", "tighter r²SCAN+rVV10 relaxations of the phases in our DFT code, 12 runs (94 atoms): 47 to 218 s each on 8 vCPUs (AMD EPYC, Intel Xeon).", "r²SCAN+rVV10 single points in our DFT code, with a search for lower electronic states and Bader charges (94 atoms): 1,051 s on 8 vCPUs (Intel Xeon).", "the phases, bands and saddle relaxed again in r²SCAN, in our DFT code, with steps from PET-MAD (94 atoms): 244 s on 8 vCPUs (AMD EPYC).", "tighter r²SCAN relaxations of the phases in our DFT code (94 atoms): 456 s on 8 vCPUs (Intel Xeon).", "r²SCAN single points in our DFT code, with a search for lower electronic states (94 atoms): 329 s on 8 vCPUs (Intel Xeon).", "the phases, bands and saddle relaxed again in PBEsol, in our DFT code, with steps from PET-MAD (94 atoms): 167 s on 8 vCPUs (Intel Xeon).", "tighter PBEsol relaxations of the phases in our DFT code (94 atoms): 154 s on 8 vCPUs (Intel Xeon).", "PBEsol single points in our DFT code, with a search for lower electronic states (94 atoms): 61 s on 8 vCPUs (Intel Xeon).", "the phases, bands and saddle relaxed again in LDA, in our DFT code, with steps from PET-MAD (94 atoms): 444 s on 8 vCPUs (Intel Xeon).", "tighter LDA relaxations of the phases in our DFT code (94 atoms): 74 s on 8 vCPUs (Intel Xeon).", "LDA single points in our DFT code, with a search for lower electronic states (94 atoms): 61 s on 8 vCPUs (Intel Xeon).", "HSE06 single points in our DFT code, with a search for lower electronic states (94 atoms): 4,124 s on 16 vCPUs (Intel Xeon).", "r²SCAN+rVV10 single points in our DFT code, with a search for lower electronic states, 2 runs (94 atoms): 278 to 380 s each on 8 vCPUs (Intel Xeon)."]}